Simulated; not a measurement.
{"property": "how strain changes a hop's barrier", "host": "bixbyite In2O3", "formula": "In2O3", "defect": "Zn on a site of In paired with a vacancy of In", "symbol": "Zn_In–v_In", "method": "Plane-wave PAW DFT, in a supercell of 160 sites with one k-point away from Γ, Gaussian smearing of 0.01 eV and no symmetry, at 0 K and without vibrations, dispersion or spin–orbit coupling. The starts are the lowest form and the highest saddle of the lowest path for long-range travel that a search with elastic bands had found in r²SCAN, without strain and with an older build. That path keeps the vacancy within 5.0 Å of the guest. r²SCAN relaxed the atoms to 0.005 eV/Å without strain, and to 0.01 at each strain of the series. The saddle, to twice those forces, came from a minimum-mode search that tested its curvature and order once but not its ends, and was mostly followed by relaxations across that mode and our own Newton steps along it. HSE06 and PBEsol each moved the atoms again, without strain. Each method has its own lattice and elastic constants, and its cutoff's middle is 570 eV in r²SCAN, 510 eV in HSE06 and 510 eV in PBEsol. Each relaxed cell was searched for lower electronic states. A strained one starts from the unstrained structure and magnetic order, so another form may come lower under strain. Dipoles come from the stress less the perfect supercell's, averaged over the defect's own symmetry. Charged formation energies have Kumagai and Oba's correction, with r²SCAN's static permittivity and its slope in the strain. Their dipoles take the band edge's own slope, in place of the program's estimated offset. A barrier is a plain difference of energies.", "known_error": "This kind missed its check against measurements. The main methods missed five measured migration volumes, all small, by 93% of their mean size on average. Only one was in a host with a gap, germanium, where r²SCAN has the right sign but over twice the size. No saddle's anisotropy was checked. A migration volume can depend on the supercell's size, mostly in oxides and Ge. In r²SCAN a larger supercell changed 13 of 77 migration volumes by over 10% and 0.5 Å³, with a median of 19% among those. Ten of them were among the 32 in oxides, and two among the five in Ge.", "definitions": "Strain and stress are positive in tension. The conventional cell's a lies along x and its b in the plane of x and y, and tensors are listed as xx, yy, zz, yz, xz and xy. The elastic dipole is minus the formation energy's slope in the strain, with the atoms' chemical potentials fixed. The relaxation volume is that energy's slope in the pressure, where 1 Å³ is 6.24 meV/GPa. It's the crystal's change of volume at a fixed number of sites. An atom's listed neighbours are only its nearest, and may leave out bonds that are over about a tenth longer. So these volumes and the series leave out the new site that a vacancy's atom may take elsewhere, which its formation volume and enthalpy would include. A charged defect's values depend on where its electrons go, and have the Fermi level tied to the valence band's top unless they name the conduction band. Where a strain splits either edge, dipoles and slopes take its mean. The barrier is the saddle's energy over the lowest form's, which needn't lie beside it, and leaves out the defect's formation. The migration dipole is the saddle's less the mean over the lowest form's orientations, and a positive migration volume means that pressure raises the barrier. Under biaxial strain the crystal is a film on the named plane with a free face, and under uniaxial stress a bar along the named direction with free sides, both by linear elasticity. Slopes are for the printed orientation under each equivalent plane or direction. The series takes at each sign the one that lowers the energy most, as if the defect could turn, and does so for the form and the saddle separately, so it gives the easiest copy of this hop, which needn't be enough for long-range travel. The barrier's slopes hold only while a strain splits the lowest form's orientations by less than kT.", "notes": ["The guest and the vacancy have formal charges of one sign, so the pair may not stay together.", "Another form lay within 0.15 eV of the lowest, and could fall below it under strain.", "At the charge -4: In the search this pair lay above its separated parts at every Fermi level, so it isn't bound, and would last only while they can't move.", "This charge needn't be the stable one at a given Fermi level.", "In r²SCAN the correction for the charge's images gives +6 Å³ of the relaxation volume of the lowest form, which is less sure for that.", "In r²SCAN the correction for the charge's images gives +6 Å³ of the relaxation volume of the saddle, which is less sure for that."], "host_crystal": {"space_group": "Ia-3", "a_b_c_Å": {"r²SCAN": [10.157, 10.157, 10.157], "HSE06": [10.139, 10.139, 10.139], "PBEsol": [10.161, 10.161, 10.161]}, "volume_per_atom_Å3": {"r²SCAN": 13.1, "HSE06": 13.03, "PBEsol": 13.11}, "bulk_modulus_GPa": {"r²SCAN": 169, "HSE06": 171, "PBEsol": 159}, "elastic_constants_in_r²SCAN_GPa": {"C11": 254, "C12": 127, "C44": 65}, "band_gap_eV": {"r²SCAN": 1.67, "HSE06": 2.64, "PBEsol": 1.04}, "gap_under_pressure_meV_per_GPa": {"r²SCAN": 33.7, "HSE06": 37.1, "PBEsol": 33.1}}, "lowest_form": {"charge": -4, "net_spin_μB": 0, "structure_in_r²SCAN": {"point_group_within_0.1_Å": "1", "in_words": "One Zn has 1 O at 1.93 Å and 4 O at 2.08 to 2.25 Å, and lies on a site of In, which in the perfect crystal has 6 neighbours at a mean 2.19 Å. A site of In, which in the perfect crystal has 6 neighbours at a mean 2.18 Å, is empty, with 6 O at 2.44 to 2.56 Å from its middle. The host's other largest moves are O by 0.38 Å, O by 0.30 Å and O by 0.30 Å.", "nearest_atoms_Å": ["Zn 1.28 0.00 1.41", "O 0.40 1.15 0.14", "O 2.39 -0.99 -0.06", "O -0.28 -1.34 2.26", "O 2.84 1.36 2.28", "O 2.47 -1.42 2.70", "O -0.14 1.46 -3.00", "O -2.45 -1.47 0.18", "O -2.73 1.61 -0.24", "O 0.18 -1.61 -2.58", "O -2.90 -1.16 -2.89"]}, "Bader_charges_and_volumes_in_r²SCAN": "Zn +1.35 e and 10.1 Å³; the perfect host's In +1.96 e and 12.3 Å³; the perfect host's O -1.30 e and 13.6 Å³", "elastic_dipole_eV": {"r²SCAN": [7.4, 7.4, 8.3, -1.6, 2.2, -1.7], "HSE06": [9.7, 9.8, 10.5, -1.4, 1.9, -1.7], "PBEsol": [6.3, 6.3, 7.1, -1.3, 1.9, -1.3]}, "relaxation_volume_Å3": {"r²SCAN": 7.3, "HSE06": 9.4, "PBEsol": 6.6}, "relaxation_volume_with_the_Fermi_level_at_the_conduction_band_Å3": {"r²SCAN": -14.3, "HSE06": -14.4, "PBEsol": -14.6}}, "saddle": {"charge": -4, "net_spin_μB": 0, "structure_in_r²SCAN": {"point_group_within_0.1_Å": "1", "in_words": "One Zn has 1 O at 1.90 Å and 4 O at 2.06 to 2.23 Å, and lies 0.16 Å from a site of In, which in the perfect crystal has 6 neighbours at a mean 2.19 Å. One In lies between the sites, with 2 O at 1.95 to 1.96 Å and 1 O at 2.19 Å. A site of In, which in the perfect crystal has 6 neighbours at a mean 2.18 Å, is empty, with 6 O at 2.22 to 2.52 Å from its middle. A site of In, which in the perfect crystal has 6 neighbours at a mean 2.19 Å, is empty, with 3 O at 2.20 to 2.24 Å and 3 O at 2.46 to 2.59 Å from its middle. The host's other largest moves are O by 0.53 Å, O by 0.44 Å and O by 0.39 Å.", "nearest_atoms_Å": ["In -0.63 0.44 -0.66", "Zn 1.24 -1.07 2.17", "O 0.04 -0.05 1.11", "O -0.49 0.33 -2.61", "O 2.26 -1.95 0.61", "O 2.35 -2.40 3.37", "O 2.67 0.37 2.95", "O 2.31 0.37 -1.77", "O -2.62 0.61 0.26", "O -0.43 -2.30 2.99", "O 2.40 2.74 0.26", "O -0.56 2.69 0.65", "O 0.04 -2.38 -1.81", "O -2.48 -2.37 0.77", "O -2.97 -2.03 -2.20", "O -0.15 3.28 -2.27", "O -0.20 0.59 3.70"]}, "Bader_charges_and_volumes_in_r²SCAN": "Zn +1.36 e and 10.0 Å³; In +1.84 e and 15.8 Å³", "elastic_dipole_eV": {"r²SCAN": [6.9, 7.8, 17.9, -3.1, 1.6, -3.4], "HSE06": [10.5, 11.0, 21.3, -2.8, 1.1, -3.4], "PBEsol": [5.7, 6.5, 15.9, -2.7, 1.4, -3.1]}, "relaxation_volume_Å3": {"r²SCAN": 10.3, "HSE06": 13.4, "PBEsol": 9.4}, "relaxation_volume_with_the_Fermi_level_at_the_conduction_band_Å3": {"r²SCAN": -11.3, "HSE06": -10.4, "PBEsol": -11.8}}, "hop": {"largest_moves_between_its_ends": "In by (-2.1, -2.4, 0.0) Å", "barrier_eV": {"r²SCAN": 2.01, "HSE06": 1.98, "PBEsol": 1.86}, "migration_dipole_eV": {"r²SCAN": [-0.7, 0.2, 10.3, -3.1, 1.6, -3.4], "HSE06": [0.5, 1.1, 11.4, -2.8, 1.1, -3.4], "PBEsol": [-0.7, 0.0, 9.4, -2.7, 1.4, -3.1]}, "migration_volume_Å3": {"r²SCAN": 3.1, "HSE06": 4.1, "PBEsol": 2.9}, "slopes_of_the_barrier": {"meV_per_%_of_biaxial_strain": {"(0 0 1)": {"r²SCAN": 107, "HSE06": 95, "PBEsol": 102}, "(0 1 0)": {"r²SCAN": -93, "HSE06": -109, "PBEsol": -87}, "(1 0 0)": {"r²SCAN": -112, "HSE06": -119, "PBEsol": -101}}, "meV_per_%_of_strain_under_uniaxial_stress": {"[1 1 0]": {"r²SCAN": 81, "HSE06": 77, "PBEsol": 75}, "[1 -1 0]": {"r²SCAN": -8, "HSE06": -13, "PBEsol": -7}, "[1 0 -1]": {"r²SCAN": -11, "HSE06": -22, "PBEsol": -11}, "[1 0 1]": {"r²SCAN": -52, "HSE06": -52, "PBEsol": -48}, "[0 1 -1]": {"r²SCAN": -78, "HSE06": -77, "PBEsol": -69}, "[0 1 1]": {"r²SCAN": 2, "HSE06": -3, "PBEsol": 1}}}, "classical_rates_with_an_assumed_prefactor_of_1e13_per_s": {"at_400_°C": {"log10_of_hops_per_s": {"r²SCAN": -2.0, "HSE06": -1.8, "PBEsol": -0.9}, "factor_at_1_GPa_of_pressure": {"r²SCAN": 0.72, "HSE06": 0.65, "PBEsol": 0.73}, "range_of_the_methods_in_decades": 1.1}}}, "agreement_of_the_methods": "Each of the defect's volumes and slopes has 3 methods. Of the 13 that aren't close to zero, they agree on every sign, and their range is a median 15% of the largest size.", "series_in_r²SCAN": {"hydrostatic_pressure": {"volume_change_%": [-1.5, 0.0, 1.5], "pressure_GPa": [2.63, 0.0, -2.44], "lowest_form": {"mean_distance_from_Zn_to_its_2_nearest_O_Å": [1.997, 2.007, 2.017], "mean_distance_from_an_empty_site_of_In_to_its_neighbours_Å": [2.446, 2.478, 2.51]}, "saddle": {"mean_distance_from_Zn_to_its_3_nearest_O_Å": [2.013, 2.02, 2.026], "mean_distance_from_an_empty_site_of_In_to_its_neighbours_less_any_that_has_left_its_site_Å": [2.351, 2.375, 2.399]}, "barrier_eV": [2.049, 2.007, 1.952]}, "biaxial_strain_on_(0 0 1)_unless_another_is_named": {"strain_%": [-2.0, -1.0, 0.0, 1.0, 2.0], "stress_GPa": [-5.35, -2.6, 0.0, 2.47, 4.81], "volume_change_per_unit_strain": 1.0, "lowest_form": {"plane": ["(0 0 1)", "(0 0 1)", null, "(0 1 0)", "(0 1 0)"], "mean_distance_from_Zn_to_its_2_nearest_O_Å": [2.006, 2.007, 2.007, 2.019, 2.031], "mean_distance_from_an_empty_site_of_In_to_its_neighbours_Å": [2.44, 2.458, 2.478, 2.501, 2.524]}, "saddle": {"plane": ["(0 0 1)", "(0 0 1)", null, "(1 0 0)", "(1 0 0)"], "mean_distance_from_Zn_to_its_3_nearest_O_Å": [2.019, 2.019, 2.02, 2.022, 2.026], "mean_distance_from_an_empty_site_of_In_to_its_neighbours_less_any_that_has_left_its_site_Å": [2.341, 2.357, 2.375, 2.393, 2.413]}, "barrier_eV": [1.796, 1.906, 2.007, 1.893, 1.76]}, "uniaxial_stress_along_[1 1 0]_unless_another_is_named": {"strain_%": [-1.0, 0.0, 1.0], "stress_GPa": [-1.76, 0.0, 1.7], "volume_change_per_unit_strain": 0.34, "lowest_form": {"direction": ["[1 0 -1]", null, "[1 0 1]"], "mean_distance_from_Zn_to_its_2_nearest_O_Å": [2.002, 2.007, 2.01], "mean_distance_from_an_empty_site_of_In_to_its_neighbours_Å": [2.472, 2.478, 2.487]}, "saddle": {"direction": ["[1 1 0]", null, "[0 1 -1]"], "mean_distance_from_Zn_to_its_3_nearest_O_Å": [2.026, 2.02, 2.026], "mean_distance_from_an_empty_site_of_In_to_its_neighbours_less_any_that_has_left_its_site_Å": [2.37, 2.375, 2.378]}, "barrier_eV": [1.954, 2.007, 1.961]}}, "run_times": ["r²SCAN relaxation and search for lower states of the perfect supercell, in the DFT code (160 atoms): 91 s on 16 vCPUs (AMD EPYC).", "r²SCAN relaxation and search for lower states, in the DFT code (159 atoms): 105 s on 16 vCPUs (AMD EPYC).", "r²SCAN relaxations and searches for lower states under strain of the perfect supercell, in the DFT code, 8 runs (160 atoms): 141 to 301 s each on 16 vCPUs (AMD EPYC).", "r²SCAN relaxations and searches for lower states under strain, in the DFT code (159 atoms): 816 s on 16 vCPUs (AMD EPYC).", "r²SCAN saddle search and search for lower states, in the DFT code (159 atoms): 1,007 s on 16 vCPUs (Intel Xeon).", "r²SCAN saddle searches and searches for lower states under strain, in the DFT code (159 atoms): 898 s on 16 vCPUs (AMD EPYC).", "HSE06 relaxation and search for lower states of the perfect supercell, in the DFT code (160 atoms): 33 s on one H200.", "HSE06 relaxation and search for lower states, in the DFT code (159 atoms): 33 s on one H100.", "HSE06 saddle search and search for lower states, in the DFT code (159 atoms): 39 s on one H100.", "PBEsol relaxation and search for lower states of the perfect supercell, in the DFT code (160 atoms): 94 s on 8 vCPUs (AMD EPYC).", "PBEsol relaxation and search for lower states, in the DFT code (159 atoms): 106 s on 8 vCPUs (AMD EPYC).", "PBEsol saddle search and search for lower states, in the DFT code (159 atoms): 168 s on 8 vCPUs (AMD EPYC)."]}